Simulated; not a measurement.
{"formula": "Cu3CdCl8", "space_group": "C2/m", "property": "effective masses", "method": {"name": "r²SCAN+rVV10 without spin–orbit coupling or phonons, as the bare bands' conductivity masses, averaged over each edge's carriers at 300 K", "program": "The DFT code and BoltzTraP2 26.3.1"}, "notes": ["A carrier's mass is the harmonic mean over directions.", "The distance to the next band is the least at one k-point, among the states within 0.1 eV of the edge.", "The moments are held in their order, which a real crystal may have lost at 300 K. Another order, even of nearly the same energy, can halve or double a heavy mass.", "Values are capped at 50 mₑ. A heavier mass is only rough, and the interpolation's noise can make it far too light.", "The remaining notes are on the crystal's structure and ground state.", "Without a U, the gap in r²SCAN+rVV10 of a compound with moments on an open d shell can be several times too narrow.", "r²SCAN+rVV10 can choose the wrong magnetic order, or give one to a crystal that really has none."], "caution": "Some of these results are doubtful; see the notes after them.", "structure": {"cell": {"a": 12.797, "b": 6.884, "c": 6.876, "beta": 119.71}, "sites": [["Cu", "2a", 0, 0, 0], ["Cu", "4f", 0.25, 0.25, 0.5], ["Cd", "2b", 0, 0.5, 0], ["Cl", "4i", 0.2626, 0, 0.2892], ["Cl", "4i", 0.251, 0, 0.7306], ["Cl", "8j", -0.0023, 0.226, 0.2418]], "relaxed_in": "r²SCAN+rVV10", "starting_structure": "a calculated one from the Alexandria database"}, "values": {"electron_mass_mₑ": 3.3, "electron_masses_by_direction_mₑ": {"along b": 1.1, "at 5° from c": "over 50", "at 5° from the normal to the bc plane": "over 50"}, "electron_mass_within_layers_mₑ": 2.2, "electron_density_of_states_mass_mₑ": 10, "effective_density_of_conduction_states_at_300_K_per_cm3": 8e+20, "distance_to_the_next_conduction_band_of_its_spin_eV": 0.0, "hole_mass_mₑ": 2.5, "hole_masses_by_direction_mₑ": {"along b": 0.85, "at 13° from c": "over 50", "at 13° from the normal to the bc plane": "over 50"}, "hole_mass_within_layers_mₑ": 1.7, "hole_density_of_states_mass_mₑ": 5.8, "effective_density_of_valence_states_at_300_K_per_cm3": 3.5e+20, "distance_to_the_next_valence_band_of_its_spin_eV": 0.1}, "ground_state": {"method": "r²SCAN+rVV10", "program": "dft", "energy_above_hull_meV_per_atom": 33, "magnetic_order": "antiferromagnetic"}, "notes_on_the_results": {"notes": ["Electrons: 1.13 mₑ along b, 60 at 5° from c and 250 at 5° from the normal to the bc plane, with a harmonic mean of 3.32. Within the layers the mass runs from 1.13 mₑ along b to 110 at 27° from the normal to the ab plane, with a harmonic mean of 2.24, or 2.21 with the heavier counted as 50. Their density-of-states mass, with all bands and valleys, is 10.1 mₑ. At the edge's own wavevector, the next band of its spin lies 0.02 eV higher. Among the states within 0.1 eV of the edge, that vertical distance falls to zero.", "Holes: 0.85 mₑ along b, 60 at 13° from c and 240 at 13° from the normal to the bc plane, with a harmonic mean of 2.50. Within the layers the mass runs from 0.85 mₑ along b to 94 at 27° from the normal to the ab plane, with a harmonic mean of 1.68, or 1.67 with the heavier counted as 50. Their density-of-states mass, with all bands and valleys, is 5.84 mₑ. At the edge's own wavevector, the next band of its spin lies 0.18 eV lower. Among the states within 0.1 eV of the edge, that vertical distance falls to about 0.10 eV.", "The gap of these bands, 0.65 eV, is well under HSE06's, 2.26, but HSE06 can overstate the gaps of such compounds, so either may be the nearer.", "The magnetic cell is twice as large as the crystal's primitive cell. That folds the bands, so the next band can be the same one, brought from another wavevector."], "on_the_method": {"known_error": "We have no test on magnets or on bands as narrow as its electrons', whose masses depend strongly on the functional, and whose real carriers often hop as small polarons."}}, "run_times": {"this_property": ["r²SCAN+rVV10 single point with band energies, 7 runs (24 atoms, 81 k-points, spin-polarised): from 51 s (bands at 34 k-points) to 4.1 min (bands at 160 k-points) on 16 vCPUs (Intel Xeon), summing to 16 min.", "BoltzTraP2, band interpolation and Boltzmann transport (24 atoms, 18 bands, 482 irreducible k-points): 7 s on 4 vCPUs (AMD EPYC).", "Together these used 4.3 vCPU-hours."]}}